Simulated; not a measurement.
{"formula": "ScPt2Au", "space_group": "I-4m2", "property": "relaxed structure and formation energy", "method": {"name": "r²SCAN", "program": "our DFT code", "known_error": "On alloys and other crystals with few anions or none in our tests, it missed measured formation enthalpies by 0.05 eV per atom and volumes by 1.5% on average. Its competing phases and elements may have used any of our builds. Put on one zero, their energies agreed within 0.13 meV per atom in nine of ten, but about one magnetic run in fifty ended in another state."}, "notes": ["A learned potential took the relaxation's first steps, and DFT finished it. No distortion of lower symmetry was looked for, except any that an order of spins or orbitals brings, so the crystal may be unstable against one.", "The values with spin–orbit coupling rest on a further run, with no atom moved. All the others leave it out. In our tests on six compounds, our DFT code and VASP differed by 0.01 eV per atom on average in the coupling's effect on the formation energy.", "The hull is built from a list of measured and predicted phases of these elements, in the same method. Most of those were relaxed by a learned potential and then loosely by DFT, which in a few left the potential's cell as it was.", "In our tests the cohesive energies of 22 transition metals missed by 0.4 eV per atom on average, and a compound carries its elements' errors in proportion.", "The states at the Fermi level are averaged over about 0.1 eV.", "A label such as Pt1 counts that element's sites, in the structure's order.", "The formation energy is relative to hcp Sc (ferromagnetic in r²SCAN, unlike the real metal; the moments lower that metal by about 40 meV per Sc atom), fcc Pt and fcc Au."], "values": {"formation_energy_eV_per_atom": -0.909, "energy_above_hull_meV_per_atom": 80, "cohesive_energy_eV_per_atom": 5.61, "band_gap_eV": 0.0, "states_at_fermi_level_per_eV_per_atom": 0.26, "unenhanced_sommerfeld_coefficient_mJ_per_K2_per_mol_of_atoms": 0.61, "density_g_per_cm3": 15.9, "volume_Å3_per_atom": 16.5, "magnetic_order": "none", "formation_energy_with_spin_orbit_eV_per_atom": -0.891, "band_gap_with_spin_orbit_eV": 0.0, "states_at_fermi_level_with_spin_orbit_per_eV_per_atom": 0.26, "dimensions_of_bonding": 3, "is_polar": false, "nearest_neighbours_Å": {"Pt–Au": 2.81, "Sc–Pt": 2.81}, "neighbours": {"Sc": "8 Pt (4 at 2.81 and 4 at 2.88 Å) and 4 Au at 2.88 Å [cuboctahedron]", "Pt1": "4 Sc at 2.81 Å, 4 Pt at 2.88 Å and 4 Au at 2.88 Å [cuboctahedron]", "Pt2": "4 Au at 2.81 Å, 4 Sc at 2.88 Å and 4 Pt at 2.88 Å [cuboctahedron]", "Au": "8 Pt (4 at 2.81 and 4 at 2.88 Å) and 4 Sc at 2.88 Å [cuboctahedron]"}, "shortest_distances_of_other_pairs_Å": {"Sc–Sc": 3.98, "Au–Au": 3.98}, "lowest_mixture_of_other_formulas": [{"formula": "Sc2Pt5Au", "space_group": "Pbam", "share_of_atoms": 0.8, "formation_energy_eV_per_atom": -1.063, "structure_is_by_analogy": true}, {"formula": "ScAu4", "space_group": "I4/m", "share_of_atoms": 0.125, "formation_energy_eV_per_atom": -0.582, "structure_is_from": "the Materials Project"}, {"formula": "ScAu2", "space_group": "I4/mmm", "share_of_atoms": 0.075, "formation_energy_eV_per_atom": -0.874, "structure_is_from": "the Materials Project"}], "energy_above_that_mixture_meV_per_atom": 80}, "structure": {"cell": {"a": 3.979, "c": 8.338}, "sites": [["Sc", "2a", 0, 0, 0], ["Pt", "2b", 0, 0, 0.5], ["Pt", "2c", 0, 0.5, 0.25], ["Au", "2d", 0, 0.5, 0.75]], "relaxed_in": "r²SCAN", "before_relaxation": {"source": "a calculated one from the Alexandria database", "space_group": "I-4m2", "cell": {"a": 4.014, "c": 8.396}, "sites": [["Sc", "2a", 0, 0, 0], ["Pt", "2b", 0, 0, 0.5], ["Pt", "2c", 0, 0.5, 0.25], ["Au", "2d", 0, 0.5, 0.75]]}}, "notes_on_the_results": {"notes": ["Another structure of this formula, one from Alexandria in space group P4/mmm, lies 74 meV per atom below the crystal. That structure has a formation energy of −0.983 eV per atom and 16.3 Å³ per atom, and is listed with 4 atoms in its primitive cell. On its own mesh of k-points, that structure's gap is zero in r²SCAN.", "No lower state came from starting with parallel spins."]}, "run_times": {"relaxation_and_ground_state": ["The learned potential PET-MAD, first guess at the structure, which DFT may not use (4 atoms): 11 s on 4 vCPUs (Intel Xeon).", "Our DFT code, r²SCAN single point, 4 runs (4 atoms): from 5 s (128 k-points, spin-polarised) to 7 s (600 k-points, spin-polarised, light settings) on 4 vCPUs (AMD EPYC), summing to 23 s.", "Our DFT code, r²SCAN relaxation (4 atoms, 600 k-points, 5 steps): 9 s on 4 vCPUs (AMD EPYC).", "Our DFT code, r²SCAN relaxation (4 atoms, 3,200 k-points, 5 steps): 14 s on 16 vCPUs (Intel Xeon).", "Our DFT code, r²SCAN single point with band energies (4 atoms, 800 k-points, bands at 278 k-points): 10 s on 4 vCPUs (AMD EPYC).", "Our DFT code, r²SCAN single point with density of states (4 atoms, 2,025 k-points): 9 s on 4 vCPUs (AMD EPYC).", "Our DFT code, r²SCAN+SOC single point with density of states (4 atoms, 2,025 k-points): 12 s on 16 vCPUs (AMD EPYC).", "Together these used 11 vCPU-minutes."]}}